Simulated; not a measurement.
{"formula": "Sc2Mg2Ag2AuZn", "space_group": "P-4m2", "property": "surface energy and work function", "of": {"face": "(0 0 1)", "terminations": ["AgZn, with ScMg at 1.66 Å beneath it as cut", "ScMg, with AgAu at 1.67 Å beneath it as cut"]}, "method": {"name": "r²SCAN on a slab", "program": "dft", "known_error": "In our r²SCAN tests, work functions were 0.2 eV too low on average and up to 0.7 (37 faces of 16 crystals), and five elements' mean surface energies within 21% of measurement; compounds' are untested."}, "notes": ["The surface stress is rough: in our test on one face of a metal, it went from 0.8 to 1.9 N/m with the mesh and the thickness.", "The cut breaks 9.1 Mg–Ag (2.88 Å), 9.1 Mg–Zn (2.88 Å), 9.1 Sc–Ag (2.88 Å), 9.1 Sc–Mg (3.33 Å), 9.1 Sc–Zn (2.88 Å), 4.5 Ag–Au (3.33 Å) and 4.5 Ag–Zn (3.33 Å) bonds per nm², for the two new faces together.", "The slab's two sides differ, so its energy and stress are their means, and any pair of numbers is in the order of the terminations.", "The slab is bare and stoichiometric. A learned potential (PET-OMat) chose its cut and starting positions, from which r²SCAN relaxed it, with its middle held. A reconstruction may have been missed, and no other thickness was tried.", "The values leave out spin–orbit coupling."], "structure": {"cell": {"a": 4.701, "c": 6.661}, "sites": [["Sc", "2g", 0, 0.5, 0.249], ["Mg", "2g", 0, 0.5, 0.7487], ["Ag", "1a", 0, 0, 0], ["Ag", "1c", 0.5, 0.5, 0.5], ["Au", "1b", 0.5, 0.5, 0], ["Zn", "1d", 0, 0, 0.5]], "relaxed_in": "r²SCAN", "starting_structure": "a calculated one from the Open Quantum Materials Database", "slab": {"atoms": 16, "thickness_A": 13.3, "surface_cell": {"a": 4.7, "b": 4.7, "gamma": 90.0}}}, "values": {"mean_surface_energy_J_per_m2": 1.36, "work_function_eV": [4.13, 3.28], "mean_tensile_surface_stress_averaged_over_directions_N_per_m": 1.2, "outer_atoms_move_out_from_slab_middle_A": [{"Ag": 0.04, "Zn": 0.01}, {"Sc": -0.09, "Mg": -0.07}]}, "ground_state": {"method": "r²SCAN", "program": "dft", "energy_above_hull_meV_per_atom": 15, "magnetic_order": "none"}, "notes_on_the_results": {"notes": ["Another cut of this face gives 1.41 J/m², as the mean of its two sides."]}, "run_times": {"this_property": ["The learned potential PET-OMat, first guess at the structure, which DFT may not use (8 atoms): 12 s on 4 vCPUs (Intel Xeon).", "The learned potential PET-OMat, screening and relaxations of candidate slabs, 4 runs (at most 112 atoms): from 30 s (1 face) to 2.5 min (13 faces) on 16 vCPUs (AMD EPYC), summing to 4.2 min.", "r²SCAN relaxation in a fixed cell, 5 runs (cell with vacuum, 4 steps): from 30 s (16 atoms, 64 k-points) to 71 s (24 atoms, 48 k-points) on 16 vCPUs (Intel Xeon), summing to 4.2 min.", "r²SCAN single point, 5 runs (cell with vacuum): from 45 s (16 atoms, 144 k-points) to 75 s (24 atoms, 84 k-points) on 16 vCPUs (Intel Xeon), summing to 5.1 min.", "r²SCAN single point, 3 runs (8 atoms): from 49 s (1,440 k-points) to 2.1 min (1,428 k-points) on 4 vCPUs (Intel Xeon), summing to 4.5 min.", "Together these used 3.9 vCPU-hours.", "These runs were for 5 cuts of its faces together."]}}